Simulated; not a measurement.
{"formula": "Na3CoIn3O8", "space_group": "R-3m", "property": "orbital make-up of the electronic states", "method": {"name": "r²SCAN+U (U = 2.3 eV on Co), with Löwdin's projections of the states", "program": "our DFT code", "known_error": "In our tests on eleven compounds of Cr to Ni, VASP's U, which acts on other orbitals than our DFT code's, gave the d states 1 to 9 points more of the valence edge, in one made the lowest empty state another band's, and moved the d states' centre up by up to 0.4 eV and the anion's p down by up to 0.6 in the five where those were compared, while another choice of orbitals often changes a share by 10 to 60% of itself."}, "notes": ["Our DFT code projects the states on free atoms' orbitals, made orthogonal by Löwdin's method, and our own script averages over energy, so counts and shares are approximate.", "A shell's centre is the mean energy of the middle 80% of its filled states, over all its element's atoms, and its marks are the means around their 10% and 90% points. Its count includes its share of the bonds, so a formally empty shell has one too.", "What a shell has below the lowest energy that is counted, as in the 2s bands of N, O and F, is left out, so its count can be short.", "Energies are from the valence-band top, and states are counted down to −12 eV, or −17 for In 5s. A shell may have gaps between its marks, so its centre is a mean and needn't be a level. Weight in a distant band can pull a mark far out, and the centre too.", "The U lowers the filled states of the shell that it acts on and raises the empty ones, so these figures depend on its size.", "The shares of the highest filled and the lowest empty state are means over any states that are degenerate with them. Those within 0.3 eV can differ, since a flatter band nearby can outweigh that state.", "The rest of the states lies in shells that aren't named, such as most elements' outer s, or in no orbital, as between the atoms. Most metals' empty p shells aren't projected on, so their neighbours' counts and shares take in part of that weight.", "These states are calculated without spin–orbit coupling, which would split In 5p.", "The remaining notes are on the crystal's structure and ground state.", "In our tests on oxides, the gap in r²SCAN with a U missed measured ones by 0.5 eV on average, and was about as often too wide as too narrow.", "r²SCAN+U can choose the wrong magnetic order, or give one to a crystal that really has none."], "caution": "The crystal's structure or ground state is in some doubt; see the notes after the results.", "structure": {"cell": {"a": 6.316, "c": 16.278}, "sites": [["Na", "9d", 0.5, 0, 0.5], ["Co", "3a", 0, 0, 0], ["In", "9e", 0.5, 0, 0], ["O", "6c", 0, 0, 0.262], ["O", "18h", 0.1481, 0.8519, 0.0646]], "relaxed_in": "r²SCAN+U (U = 2.3 eV on Co)", "starting_structure": "a calculated one from the Alexandria database"}, "values": {"filled_shells": {"Co 3d": {"electrons_per_atom": 6.9, "centre_eV": -3.22, "lower_mark_eV": -5.3, "upper_mark_eV": -0.8}, "In 5s": {"electrons_per_atom": 0.6, "centre_eV": -4.46, "lower_mark_eV": -5.3, "upper_mark_eV": -2.7}, "In 5p": {"electrons_per_atom": 0.7, "centre_eV": -2.93, "lower_mark_eV": -4.4, "upper_mark_eV": -1.1}, "O 2p": {"electrons_per_atom": 5.0, "centre_eV": -1.95, "lower_mark_eV": -4.3, "upper_mark_eV": -0.4}}, "shares_within_0.3_eV_of_the_valence_band_top_percent": {"O 2p": 90, "Co 3d": 6, "the rest": 4}, "shares_within_0.3_eV_of_the_conduction_band_bottom_percent": {"O 2p": 45, "Co 3d": 42, "In 5p": 8, "the rest": 6}, "shares_of_the_highest_filled_state_percent": {"O 2p": 78, "Co 3d": 18, "In 5s": 1, "the rest": 3}, "shares_of_the_lowest_empty_state_percent": {"Co 3d": 42, "O 2p": 40, "In 5p": 10, "the rest": 7}, "other_spins_edge_below_the_valence_band_top_eV": 0.11, "other_spins_edge_above_the_conduction_band_bottom_eV": 0.5, "top_and_bottom_have_opposite_spins": true}, "ground_state": {"method": "r²SCAN+U", "program": "our DFT code", "energy_above_hull_meV_per_atom": 51, "magnetic_order": "ferromagnetic", "kind_of_order_is_decided_in_this_method": false}, "notes_on_the_results": {"notes": ["The remaining notes are on the crystal's structure and ground state.", "The magnetic order is undecided, since the lowest states are too close to rank with confidence.", "The gap depends on the order: in r²SCAN+U and on the same k-points, another state, with opposed spins and no net moment, has a gap that is 0.17 eV wider.", "The electrons with a U may settle in several states, and this is the lowest that a search found in this cell."]}, "run_times": {"this_property": ["Our DFT code, r²SCAN+U single point with density of states (15 atoms, 5×5×5 k-mesh, 11×11×11 k-mesh for the density of states, spin-polarised): 29 s on 16 vCPUs (AMD EPYC)."]}}